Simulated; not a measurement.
{"formula": "Ba2Ga6O11", "space_group": "Pnnm", "property": "point defect", "of": {"defect": "O vacancy", "site": ["O", "8h", 0.1777, 0.548, 0.1576]}, "method": {"name": "r²SCAN supercell at one k-point, searched from several starting structures in PBEsol, corrected for its size, and set against HSE06's band edges", "program": "VASP 6.6.1, with our DFT code for the band edges and the permittivity, and pydefect 0.10.1 for the correction", "known_error": "Seven anion vacancies' levels were 0.6 eV from measured ones on average; formation energies were 0.5 eV off for Schottky and Frenkel pairs, nearly all in halides, and a like calculation of neutral oxygen vacancies was 0.8 eV off."}, "notes": ["The remaining notes are on the crystal's structure and ground state.", "The gap in r²SCAN is typically 20 to 30% too narrow, by our tests."], "caution": "Some of these results are doubtful; see the notes after them.", "structure": {"cell": {"a": 5.096, "b": 22.998, "c": 8.805}, "sites": [["Ba", "4g", 0.0335, 0.155, 0], ["Ba", "4g", 0.3936, 0.6402, 0], ["Ga", "2a", 0, 0, 0], ["Ga", "2c", 0, 0.5, 0], ["Ga", "4e", 0, 0, 0.3328], ["Ga", "8h", 0.0103, 0.4272, 0.3207], ["Ga", "8h", 0.1137, 0.2868, 0.2058], ["O", "4g", 0.0605, 0.2989, 0], ["O", "4g", 0.3275, 0.0546, 0], ["O", "4g", 0.3279, 0.456, 0], ["O", "8h", 0.0063, 0.6529, 0.3208], ["O", "8h", 0.0278, 0.7835, 0.2632], ["O", "8h", 0.1442, 0.951, 0.1633], ["O", "8h", 0.1777, 0.548, 0.1576]], "relaxed_in": "r²SCAN", "starting_structure": "a calculated one from the Materials Project"}, "values": {"host_band_gap_eV": 4.54, "stable_charges": [2, 0], "further_charges_may_be_stable": true, "transition_levels": [{"charges": "+2/0", "above_valence_band_eV": 2.77, "below_conduction_band_eV": 1.77}], "formation_energy_with_fermi_level_at_valence_band_top_eV": {"+2": -4.46, "+1": -1.61, "0": 1.07}, "formation_energy_with_fermi_level_in_mid_gap_eV": 0.07, "growth_for_these_energies": {"favours_the_defect": "most", "chemical_potentials_from_elements_at_0_K_eV": {"O": -3.55}, "in_equilibrium_with": ["elemental Ga", "solid BaGa₂O₄ (structure by analogy)"]}, "opposite_growth": {"chemical_potentials_from_elements_at_0_K_eV": {"O": -1.1}, "in_equilibrium_with": ["O₂ gas at 1000 K and 1 bar"], "adds_to_formation_energy_eV": 2.45}, "capture_of_a_carrier": {"charge_before": 0, "captures": "hole", "zero_phonon_line_eV": 2.68, "relaxation_energy_eV": 1.24, "mean_phonon_energy_meV": 52, "huang_rhys_factor": 23.7, "classical_barrier_to_nonradiative_capture_eV": 0.42, "emission_peak_if_radiative_eV": 1.44, "emission_width_at_300_K_eV": 0.69}}, "ground_state": {"method": "r²SCAN", "program": "our DFT code", "energy_above_hull_meV_per_atom": 0, "magnetic_order": "none"}, "notes_on_the_results": {"notes": ["Charges from +2 to 0 were calculated, in a supercell of 152 atoms whose images lie 10.2 Å apart. There, at one mean-value k-point, away from Γ, VASP relaxed ten defect structures with PBEsol, and then, with r²SCAN, the best at each charge that the defect held. A relaxation stops, often at its first step in the second functional, once it is predicted to gain under 4 meV more in the first or 8 meV in the second, and that gain is counted. One that runs out of steps may have up to 50 meV left. The size correction (after Kumagai and Oba) uses a static permittivity of 11.5 to 13.1 by axis. Of three sites it is on the one that is lowest at a charge of +2, by 1.16 and 1.61 eV in PBEsol. Its other charges were started only there, and on another site its levels may differ. Of the seven sites that O has, only three were calculated.", "Aligned by the mean electrostatic potential, HSE06's valence-band top lies 0.76 eV below r²SCAN's, and its conduction-band bottom 0.34 eV above r²SCAN's, whose gap is 3.44 eV with the supercell's settings. Unless it is said below, a deep level stays put while those edges move, so its depth changes by that edge's shift.", "The level (+2/0) takes more than one electron at once, but there the charge +1 lies 0.09 eV higher, so near that a negative U isn't shown.", "At a charge of +2, one O atom nearby moves 1.2 Å, to lie between two empty sites, and then has 3 Ga at 1.87 to 1.96 Å, while one other O atom moves 0.7 Å towards the site. At a charge of 0, its 3 nearest Ga (at first 1.82 to 1.99 Å away) move by up to 0.4 Å inwards.", "At a charge of 0 the defect can capture a hole from the valence-band top, which frees 2.68 eV. The atoms then move, by 4.2 amu^½ Å in mass-weighted distance, and give 1.24 eV to phonons, so the emission peaks at 1.44 eV. Of that relaxation, 0.20 eV is the correction for the cell's size, mostly for the ions' polarisation beyond it. The motion and its forces are only those within the cell. By the forces that set off that motion, the phonons' mean energy is 52 meV, and so the Huang–Rhys factor is 24. That makes the band 0.60 eV wide at half its height in the cold, and 0.69 eV at 300 K. The two states' parabolas cross 0.42 eV up, which is the classical barrier to capture without light. Any error in HSE06's gap passes into these energies. This capture is at the level (+1/0), 2.68 eV above the valence-band top and 1.86 eV below the conduction-band bottom. That isn't among the levels above, since the state at a charge of +1 misses being stable by 0.09 eV where it comes nearest. In that state, with one unpaired electron and 39% of the atoms' spin on one Ga, its 3 nearest Ga (at first 1.82 to 1.99 Å away) move by up to 0.1 Å outwards and 0.1 Å inwards. Stiff modes rule the phonons' mean energy, so the Huang–Rhys factor is a lower bound. The hole is taken from its band's edge, though by this method it first traps itself in this crystal, by 0.99 eV, which would lower the zero-phonon line by as much. In our tests in GaN, this method's emission peaks were 0.15 to 0.9 eV too low.", "No run was made at a negative charge, since the search stops where PBEsol shows no level of the defect's own for more electrons, so such a state isn't ruled out.", "O₂ is taken as no richer than at 1000 K and 1 bar, and all else is at 0 K. With the Fermi level less than 2.23 eV above the valence-band top its energy is below zero, so it would form until it had pushed the Fermi level back.", "Only the nearest neighbours are listed, so longer bonds may be left out. HSE06 often makes so wide a gap too narrow, by a few tenths of an eV or, in the widest, by over 2 eV, so levels may lie further from one edge or both than is given, and one just inside the true gap may be missed. The edges' error also passes into the formation energies of charged states, and of those with a shallow or localised carrier."]}, "run_times": {"this_property": ["Our DFT code, r²SCAN single point (76 atoms, 15 k-points): 15 s on 16 vCPUs (AMD EPYC).", "Our DFT code, HSE06 single point with band energies (76 atoms, 6 k-points, bands at 1 k-point): 6.0 min on 32 vCPUs (Intel Xeon).", "Our DFT code, r²SCAN single point with band energies (76 atoms, 24 k-points, bands at 4 k-points): 31 s on 16 vCPUs (AMD EPYC).", "Our DFT code, r²SCAN DFPT Γ-point phonons, permittivity and Born charges with their ground state (76 atoms, 15 k-points, further k-points of its own for the field's response): 10 min on 16 vCPUs (AMD EPYC).", "pydefect, finite-size charge corrections, 10 runs: 2 to 4 s each on 4 vCPUs, summing to 31 s.", "Its runs, timed or not, include those on the perfect crystal, and any on an element, but not those behind its hull of competing phases."]}}